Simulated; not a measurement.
{"formula": "WNi14Ge", "space_group": "P4/mmm", "property": "relaxed structure and formation energy", "method": {"name": "r²SCAN", "program": "dft", "known_error": "On magnetic metals in our tests, it missed measured formation enthalpies by 0.08 eV per atom and volumes by 2% on average. Its competing phases and elements may have used any of our builds. Put on one zero, their energies agreed within 0.13 meV per atom in nine of ten, but about one magnetic run in fifty ended in another state."}, "notes": ["A learned potential took the relaxation's first steps, and DFT finished it. No distortion of lower symmetry was looked for, except any that an order of spins or orbitals brings, so the crystal may be unstable against one.", "The values with spin–orbit coupling rest on a further run, with no atom moved and the spins started along c. All the others leave it out.", "The hull is built from a list of measured and predicted phases of these elements, in the same method. Most of those were relaxed by a learned potential and then loosely by DFT, which in a few left the potential's cell as it was.", "In our tests the cohesive energies of 22 transition metals missed by 0.4 eV per atom on average, and a compound carries its elements' errors in proportion.", "The states at the Fermi level are averaged over about 0.1 eV.", "A label such as Ni1 counts that element's sites, in the structure's order.", "The formation energy is relative to bcc W, ferromagnetic fcc Ni and diamond Ge.", "Our list of phases has no other structure of this formula, so none was compared.", "r²SCAN can give a metal moments that are too large, or that the real one lacks, and can choose the wrong order."], "caution": "Some of these results are doubtful; see the notes after them.", "values": {"formation_energy_eV_per_atom": -0.029, "energy_above_hull_meV_per_atom": 51, "cohesive_energy_eV_per_atom": 4.84, "band_gap_eV": 0.0, "states_at_fermi_level_per_eV_per_atom": 1.13, "unenhanced_sommerfeld_coefficient_mJ_per_K2_per_mol_of_atoms": 2.66, "density_g_per_cm3": 10.22, "volume_Å3_per_atom": 10.95, "magnetic_order": "antiferromagnetic", "kind_of_order_is_decided_in_this_method": false, "net_moment_μB_per_formula_unit": 0.0, "formation_energy_with_spin_orbit_eV_per_atom": -0.028, "band_gap_with_spin_orbit_eV": 0.0, "states_at_fermi_level_with_spin_orbit_per_eV_per_atom": 1.13, "dimensions_of_bonding": 3, "is_polar": false, "nearest_neighbours_Å": {"Ni–Ni": 2.47, "Ni–Ge": 2.5, "W–Ni": 2.5}, "neighbours": {"W": "12 Ni (4 at 2.50 and 8 at 2.51 Å) [cuboctahedron]", "Ni1, Ni2 and Ni3": "12 Ni at 2.47 to 2.50 Å [cuboctahedron]", "Ni4": "2 W at 2.50 Å, 2 Ge at 2.50 Å and 8 Ni at 2.51 Å [cuboctahedron]", "Ni5": "10 Ni (4 at 2.47, 2 at 2.49 and 4 at 2.51 Å), 1 Ge at 2.50 Å and 1 W at 2.51 Å [cuboctahedron]", "Ge": "12 Ni at 2.50 Å [cuboctahedron]"}, "shortest_distances_of_other_pairs_Å": {"W–Ge": 3.54}, "lowest_mixture_of_other_formulas": [{"formula": "Ni", "share_of_atoms": 0.438}, {"formula": "WNi4", "space_group": "I4/m", "share_of_atoms": 0.312, "formation_energy_eV_per_atom": -0.061, "structure_is_from": "the Materials Project"}, {"formula": "Ni3Ge", "space_group": "Pm-3m", "share_of_atoms": 0.25, "formation_energy_eV_per_atom": -0.244, "structure_is_from": "the Materials Project"}], "energy_above_that_mixture_meV_per_atom": 51}, "structure": {"cell": {"a": 5.003, "c": 6.999}, "sites": [["W", "1a", 0, 0, 0], ["Ni", "1b", 0, 0, 0.5], ["Ni", "1d", 0.5, 0.5, 0.5], ["Ni", "2e", 0, 0.5, 0.5], ["Ni", "2f", 0, 0.5, 0], ["Ni", "8r", 0.2507, 0.2507, 0.2539], ["Ge", "1c", 0.5, 0.5, 0]], "relaxed_in": "r²SCAN", "before_relaxation": {"source": "a calculated one from the Alexandria database", "space_group": "P4/mmm", "cell": {"a": 5.076, "c": 7.018}, "sites": [["W", "1a", 0, 0, 0], ["Ni", "1b", 0, 0, 0.5], ["Ni", "1d", 0.5, 0.5, 0.5], ["Ni", "2e", 0, 0.5, 0.5], ["Ni", "2f", 0, 0.5, 0], ["Ni", "8r", 0.2503, 0.2503, 0.2527], ["Ge", "1c", 0.5, 0.5, 0]]}}, "notes_on_the_results": {"notes": ["The magnetic order is undecided, since the lowest states are too close to rank with confidence."]}, "run_times": {"relaxation_and_ground_state": ["The learned potential PET-OMat, first guess at the structure, which DFT may not use (16 atoms): 10 s on 4 vCPUs (AMD EPYC).", "r²SCAN single point, 9 runs (16 atoms, spin-polarised): from 1.9 min (64 k-points) to 6.3 min (256 k-points, light settings) on 4 vCPUs (Intel Xeon), summing to 37 min.", "r²SCAN single point, 22 runs (16 atoms, spin-polarised): from 71 s to 16 min (both of those: 256 k-points, light settings) on 16 vCPUs, summing to 1.9 h.", "r²SCAN single point, 4 runs (16 atoms, 256 k-points, spin-polarised, light settings): 3.4 to 7.5 min each on 32 vCPUs (Intel Xeon), summing to 22 min.", "r²SCAN relaxation, 2 runs (16 atoms, 216 k-points, spin-polarised): 92 s (2 steps) and 1.8 min (6 steps) on 16 vCPUs.", "r²SCAN single point (16 atoms, 256 k-points, light settings): 26 s on 4 vCPUs (Intel Xeon).", "r²SCAN single point, 34 runs (spin-polarised): from 22 s (16 atoms, 256 k-points, light settings) to 6.0 min (32 atoms, 588 k-points) on 16 vCPUs, summing to 37 min.", "r²SCAN single point, with its SCF unconverged, 4 runs (16 atoms, 256 k-points, spin-polarised, light settings): 9.5 to 21 min each on 4 vCPUs (Intel Xeon), summing to 67 min.", "r²SCAN single point, with its SCF unconverged, 2 runs (16 atoms, 256 k-points, spin-polarised, light settings): 4.5 to 5.7 min each on 16 vCPUs (Intel Xeon).", "r²SCAN relaxation (32 atoms, 588 k-points, spin-polarised, 5 steps): 7.5 min on 16 vCPUs (Intel Xeon).", "r²SCAN single point with band energies (32 atoms, 588 k-points, bands at 85 k-points, spin-polarised): 5.0 min on 16 vCPUs (Intel Xeon).", "r²SCAN single point with density of states (32 atoms, 64 k-points, 512-point k-mesh for the density of states, spin-polarised): 94 s on 16 vCPUs (Intel Xeon).", "r²SCAN+SOC single point with density of states (32 atoms, 64 k-points, 512-point k-mesh for the density of states): 3.8 min on 16 vCPUs (AMD EPYC).", "Together these used 67 vCPU-hours."]}}